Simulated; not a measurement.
{"formula": "Na2ZnGe2Se6", "space_group": "I4/mcm", "property": "an insulator's quasiparticle gap, as photoemission measures it", "method": {"name": "G₀W₀, starting from the crystal as relaxed in r²SCAN+rVV10", "program": "dft", "settings": {"start": "HSE06"}, "as_run": ["G₀W₀ from HSE06, by the DFT code, on the structure that r²SCAN+rVV10 relaxed in the DFT code, with the screening's full dependence on frequency and without spin–orbit coupling or phonons."], "by_quantity": ["band gap, least direct gap: G₀W₀ from HSE06"], "in_general": "One step of many-body perturbation theory corrects a starting functional's band edges for screened exchange and correlation. Excitons, phonons and spin–orbit coupling, which usually lower absorption edges, are left out. Started from r²SCAN it averaged 0.1 eV above 24 simple solids' measured gaps, and started from HSE06 0.3, scattering by 0.2. From r²SCAN, shallow filled d levels left gaps too narrow, by 1.4 eV in CuCl and 0.5 in ZnO, probably partly because our basis is incomplete. The DFT code calculates the quasiparticle levels. Our own scripts extrapolate them in plane waves and k-points, interpolate the corrections onto the crystal's denser bands, and for heavy atoms may estimate spin–orbit coupling from its effect in r²SCAN."}, "notes": ["G₀W₀ from HSE06, by the DFT code, on the structure that r²SCAN+rVV10 relaxed in the DFT code, with the screening's full dependence on frequency and without spin–orbit coupling or phonons."], "caution": "Some of these results are doubtful; see the notes after them.", "values": {"band_gap_by_G₀W₀_from_HSE06_in_eV": 2.99, "least_direct_gap_by_G₀W₀_from_HSE06_in_eV": 3.17, "excess_of_the_least_direct_gap_over_the_band_gap_by_G₀W₀_from_HSE06_in_eV": 0.19}, "structure": {"cell": {"a": 7.745, "c": 18.72}, "sites": [["Na", "8f", 0, 0, 0.1163], ["Zn", "4b", 0, 0.5, 0.25], ["Ge", "8g", 0, 0.5, 0.0857], ["Se", "8h", 0.164, 0.664, 0], ["Se", "16l", 0.1691, 0.6691, 0.3379]], "relaxed_in": "r²SCAN+rVV10", "starting_structure": "a measured one from the Crystallography Open Database"}, "notes_on_the_results": {"notes": ["Band gap by G₀W₀: 2.99 eV, indirect, from a point near k = (0.24, 0.24, 0) to the zone-boundary point k = (0, 0, 1). The least direct gap is 3.17 eV, at the zone-boundary point k = (0, 0, 1). Here k is in the reciprocal axes of the conventional cell.", "In HSE06, G₀W₀'s two edge states lie 2.26 eV apart. With bare exact exchange in place of HSE06's exchange and correlation they would lie 8.1 eV apart, so screening takes back 5.1 eV. The quasiparticles' weights Z are 0.79 at the top and 0.80 at the bottom.", "Convergence: 9 k-points, with the screening and the empty bands cut off at 100 eV, give an unconverged 2.96 eV. Extrapolating the mesh, from 4 and 9 points, changes that by +0.02 eV. Extrapolating the basis, by runs with harder PAW files and cutoffs of up to 260 eV on a coarser mesh, from r²SCAN, and by a remainder that is fitted to higher cutoffs in small cells, changes it by 0.00 eV. An edge lies between the mesh's points, where the correction is interpolated. The numerical error is about ±0.06 eV, mostly from the basis.", "Spin–orbit coupling narrows r²SCAN's gap by 0.02 eV."], "on_the_method": {"caveats": ["An edge lies between the mesh's points, where the correction is interpolated. The numerical error is about ±0.06 eV, mostly from the basis."], "uncertainty_of_the_calculation": {"band gap": "0.06 eV"}}}, "run_times": {"this_calculation": ["G₀W₀@HSE06 quasiparticle energies with their ground state, 2 runs (22 atoms, 1,429 bands, 100 eV screening cutoff): 56 s (4 k-points) and 77 s (9 k-points) on 16 vCPUs.", "G₀W₀@r²SCAN quasiparticle energies with their ground state, 2 runs (22 atoms, 1 k-point): 22 s (1,429 bands, 100 eV screening cutoff) and 63 s (1,534 bands, 105 eV screening cutoff) on 4 vCPUs (AMD EPYC).", "G₀W₀@r²SCAN quasiparticle energies with their ground state (22 atoms, 1 k-point, 2,864 bands, 165 eV screening cutoff): 41 s on 16 vCPUs (AMD EPYC).", "G₀W₀@r²SCAN quasiparticle energies with their ground state (22 atoms, 1 k-point, 5,507 bands, 260 eV screening cutoff): 3.1 min on 60 vCPUs (AMD EPYC).", "r²SCAN+rVV10 single point with band energies (22 atoms, 3×3×3 k-mesh, bands at 2 k-points): 17 s on 4 vCPUs (AMD EPYC).", "r²SCAN single point, 2 runs (22 atoms): 15 s (3×3×3 k-mesh) and 26 s (75 k-points) on 4 vCPUs (AMD EPYC).", "r²SCAN single point with band energies, 2 runs (22 atoms, 3×3×3 k-mesh): 7 s (bands at 17 k-points) and 13 s (bands at 41 k-points) on 16 vCPUs (AMD EPYC).", "r²SCAN single point with band energies (22 atoms, 3×3×3 k-mesh, bands at 2 k-points): 12 s on 4 vCPUs (AMD EPYC).", "r²SCAN+SOC single point with band energies (22 atoms, 3×3×3 k-mesh, with a search for the band edges over many further k-points): 36 s on 16 vCPUs (Intel Xeon).", "Together these used 4.3 vCPU-hours."]}}